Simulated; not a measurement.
{"formula": "YCu3Rh4O12", "space_group": "Im-3", "property": "relaxed structure and formation energy", "method": {"name": "r²SCAN+U (U = 3 eV on Cu)", "program": "dft", "known_error": "On oxides, oxysalts and halides of mono- and divalent Cu in our tests, each left out of the fit of its elements' energies, it missed measured formation enthalpies by 0.02 eV per atom on average. Its competing phases and elements may have used any of our builds. Put on one zero, their energies agreed within 0.13 meV per atom in nine of ten, but about one magnetic run in fifty ended in another state."}, "notes": ["A learned potential took the relaxation's first steps, and DFT finished it. No distortion of lower symmetry was looked for, except any that an order of spins or orbitals brings, so the crystal may be unstable against one.", "The hull is built from a list of measured and predicted phases of these elements, in the same method. Most of those were relaxed by a learned potential and then loosely by DFT, which in a few left the potential's cell as it was.", "The energies of the metals with a U, and of O₂, F₂ and Cl₂, each have a shift that is fitted to measured formation enthalpies.", "The states at the Fermi level are averaged over about 0.1 eV.", "The formation energy is relative to hcp Y (ferromagnetic in r²SCAN, unlike the real metal; the moments lower that metal by about 40 meV per Y atom), Cu's fitted energy, fcc Rh and O₂'s fitted energy.", "Our list of phases has no other structure of this formula, so none was compared.", "The calculation leaves out spin–orbit coupling, which is strong on Rh, and can change or remove the moments, and with them the order and any gap.", "r²SCAN+U can choose the wrong magnetic order, or give one to a crystal that really has none."], "caution": "Some of these results are doubtful; see the notes after them.", "values": {"formation_energy_eV_per_atom": -1.307, "energy_above_hull_meV_per_atom": 44, "band_gap_eV": 0.0, "states_at_fermi_level_per_eV_per_atom": 0.17, "unenhanced_sommerfeld_coefficient_mJ_per_K2_per_mol_of_atoms": 0.4, "density_g_per_cm3": 7.13, "volume_Å3_per_atom": 10.29, "magnetic_order": "ferromagnetic", "kind_of_order_is_decided_in_this_method": false, "net_moment_μB_per_formula_unit": 6.0, "dimensions_of_bonding": 3, "is_polar": false, "nearest_neighbours_Å": {"Cu–O": 1.95, "Rh–O": 1.99, "Y–O": 2.57}, "neighbours": {"Y": "12 O at 2.57 Å [YO₁₂ icosahedron]", "Cu": "4 O at 1.95 Å [CuO₄ square, angles 81 to 99°]", "Rh": "6 O at 1.99 Å [RhO₆ octahedron]", "O": "1 Cu at 1.95 Å, 2 Rh at 1.99 Å and 1 Y at 2.57 Å"}, "shortest_distances_of_other_pairs_Å": {"Y–Rh": 3.22, "Cu–Rh": 3.22, "Y–Cu": 3.72, "Cu–Cu": 3.72, "Rh–Rh": 3.72}, "lowest_mixture_of_other_formulas": [{"formula": "RhO2", "space_group": "P4_2/mnm", "share_of_atoms": 0.45, "formation_energy_eV_per_atom": -1.055, "structure_is_from": "the Materials Project"}, {"formula": "CuO", "space_group": "C2/c", "share_of_atoms": 0.3, "formation_energy_eV_per_atom": -0.813, "structure_is_from": "the Materials Project"}, {"formula": "YRhO3", "space_group": "Pnma", "share_of_atoms": 0.25, "formation_energy_eV_per_atom": -2.532, "structure_is_from": "the Materials Project"}], "energy_above_that_mixture_meV_per_atom": 44}, "structure": {"cell": {"a": 7.438}, "sites": [["Y", "2a", 0, 0, 0], ["Cu", "6b", 0, 0.5, 0.5], ["Rh", "8c", 0.25, 0.25, 0.25], ["O", "24g", 0, 0.1702, 0.3014]], "relaxed_in": "r²SCAN+U (U = 3 eV on Cu)", "before_relaxation": {"source": "a calculated one from the Alexandria database", "space_group": "Im-3", "cell": {"a": 7.511}, "sites": [["Y", "2a", 0, 0, 0], ["Cu", "6b", 0, 0.5, 0.5], ["Rh", "8c", 0.25, 0.25, 0.25], ["O", "24g", 0, 0.1624, 0.3022]]}}, "notes_on_the_results": {"notes": ["Through its 12 O, Y shares faces with 8 Rh, and edges with 6 Cu. Through its 4 O, Cu shares edges with 2 Y, and corners with 8 Rh. Through its 6 O, Rh shares faces with 2 Y, and corners with 6 Cu and 6 Rh (Rh–O–Rh 138°).", "The magnetic order is undecided, since the lowest states are too close to rank with confidence.", "The Rh ions lie on a symmetry axis and, by a rough count from the net moment, may have their d level partly filled, and no run started from a Jahn–Teller distortion that alternates from ion to ion. So r²SCAN+U could have missed a gap that needs such a distortion, or an order of the orbitals or charges.", "Occupations of the d shells' natural orbitals, out of 1 for each spin, with U = 3 eV on Cu: Cu, majority 1.00 × 2, 0.99 × 2, 0.98 and minority 1.00, 0.99 × 2, 0.98, 0.41.", "The electrons with a U may settle in several states, and this is the lowest that a search found in this cell.", "Its Fermi level lies about 0.6 eV below a gap of about 0.5 eV, with 3 holes between them for every 20 atoms.", "The crystal comes out as a metal with its U, which suits insulators: a U favours moments, and an order of charges or orbitals that would open a gap can be missed."]}, "run_times": {"relaxation_and_ground_state": ["The learned potential PET-MAD, first guess at the structure, which DFT may not use (20 atoms): 10 s on 4 vCPUs (AMD EPYC).", "r²SCAN+U single point, 9 runs (20 atoms): from 8 s (3×3×3 k-mesh, spin-polarised, light settings) to 22 s (108 k-points, spin-polarised, light settings) on 4 vCPUs (Intel Xeon), summing to 2.3 min.", "r²SCAN+U single point, 8 runs (spin-polarised): from 7 s (20 atoms, 5×5×5 k-mesh, light settings) to 58 s (20 atoms, 500 k-points) on 16 vCPUs (Intel Xeon), summing to 3.3 min.", "r²SCAN+U search for the lowest filling of the orbitals, 2 runs (20 atoms, 3×3×3 k-mesh, spin-polarised, light settings): 14 to 42 s each on 4 vCPUs (Intel Xeon).", "r²SCAN+U relaxation, 4 runs (20 atoms, 6×6×6 k-mesh): from 12 s (6 steps) to 64 s (spin-polarised, 5 steps) on 16 vCPUs (Intel Xeon), summing to 2.5 min.", "r²SCAN+U single point, 6 runs (spin-polarised, light settings): from 19 s to 3.0 min (both of those: 20 atoms, 5×5×5 k-mesh) on 16 vCPUs (Intel Xeon), summing to 8.2 min.", "r²SCAN+U single point with band energies, 3 runs (20 atoms, 8×8×8 k-mesh, spin-polarised): from 18 s (bands at 26 k-points) to 36 s (bands at 64 k-points) on 16 vCPUs (Intel Xeon), summing to 81 s.", "Together these used 4.3 vCPU-hours."]}}